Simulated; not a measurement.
{"formula": "Mg3Au2Zn3", "space_group": "Cmcm", "property": "relaxed structure and formation energy", "method": {"name": "r²SCAN", "program": "our DFT code", "known_error": "On alloys and other crystals with few anions or none in our tests, it missed measured formation enthalpies by 0.05 eV per atom and volumes by 1.5% on average. Its competing phases and elements may have used any of our builds. Put on one zero, their energies agreed within 0.13 meV per atom in nine of ten, but about one magnetic run in fifty ended in another state."}, "notes": ["A learned potential took the relaxation's first steps, and DFT finished it. No distortion of lower symmetry was looked for, except any that an order of spins or orbitals brings, so the crystal may be unstable against one.", "The values with spin–orbit coupling rest on a further run, with no atom moved. All the others leave it out. In our tests on six compounds, our DFT code and VASP differed by 0.01 eV per atom on average in the coupling's effect on the formation energy.", "The hull is built from a list of measured and predicted phases of these elements, in the same method. Most of those were relaxed by a learned potential and then loosely by DFT, which in a few left the potential's cell as it was.", "In our tests the cohesive energies of 22 transition metals missed by 0.4 eV per atom on average, and a compound carries its elements' errors in proportion.", "The states at the Fermi level are averaged over about 0.1 eV.", "A label such as Mg1 counts that element's sites, in the structure's order.", "The formation energy is relative to hcp Mg, fcc Au and hcp Zn.", "Our list of phases has no other structure of this formula, so none was compared."], "structure": {"cell": {"a": 3.181, "b": 10.209, "c": 17.127}, "sites": [["Mg", "4c", 0, 0.1491, 0.25], ["Mg", "8f", 0, 0.4653, 0.1183], ["Au", "8f", 0, 0.2612, 0.6227], ["Zn", "4c", 0, 0.8809, 0.25], ["Zn", "8f", 0, 0.1314, 0.014]], "relaxed_in": "r²SCAN", "before_relaxation": {"source": "a calculated one from the Alexandria database", "space_group": "Cmcm", "cell": {"a": 3.252, "b": 10.305, "c": 17.22}, "sites": [["Mg", "4c", 0, 0.1518, 0.25], ["Mg", "8f", 0, 0.4643, 0.1189], ["Au", "8f", 0, 0.2623, 0.6235], ["Zn", "4c", 0, 0.8851, 0.25], ["Zn", "8f", 0, 0.1315, 0.0144]]}}, "values": {"formation_energy_eV_per_atom": -0.314, "energy_above_hull_meV_per_atom": 62, "cohesive_energy_eV_per_atom": 2.36, "band_gap_eV": 0.0, "states_at_fermi_level_per_eV_per_atom": 0.31, "unenhanced_sommerfeld_coefficient_mJ_per_K2_per_mol_of_atoms": 0.73, "density_g_per_cm3": 7.92, "volume_Å3_per_atom": 17.38, "magnetic_order": "none", "formation_energy_with_spin_orbit_eV_per_atom": -0.326, "band_gap_with_spin_orbit_eV": 0.0, "states_at_fermi_level_with_spin_orbit_per_eV_per_atom": 0.31, "dimensions_of_bonding": 3, "is_polar": false, "nearest_neighbours_Å": {"Au–Zn": 2.62, "Mg–Zn": 2.74, "Mg–Au": 2.79}, "neighbours": {"Mg1": "3 Zn (1 at 2.74 and 2 at 2.85 Å), 4 Au at 2.85 Å and 6 Mg (2 at 3.18 and 4 at 3.34 Å)", "Mg2": "3 Au (1 at 2.79 and 2 at 2.81 Å), 6 Zn (2 at 2.89, 2 at 2.93 and 2 at 2.94 Å) and 4 Mg (2 at 3.18 and 2 at 3.34 Å)", "Au": "4 Zn (1 at 2.62, 2 at 2.68 and 1 at 2.69 Å), 5 Mg (1 at 2.79, 2 at 2.81 and 2 at 2.85 Å) and 2 Au at 3.18 Å", "Zn1": "2 Au at 2.62 Å, 7 Mg (1 at 2.74, 2 at 2.85 and 4 at 2.89 Å) and 2 Zn at 3.18 Å", "Zn2": "3 Au (2 at 2.68 and 1 at 2.69 Å), 5 Zn (1 at 2.73, 2 at 2.94 and 2 at 3.18 Å) and 4 Mg (2 at 2.93 and 2 at 2.94 Å) [anticuboctahedron]"}, "lowest_mixture_of_other_formulas": [{"formula": "Mg2AuZn3", "space_group": "R-3m", "share_of_atoms": 0.75, "formation_energy_eV_per_atom": -0.299, "structure_is_by_analogy": true}, {"formula": "MgAu", "space_group": "Pm-3m", "share_of_atoms": 0.25, "formation_energy_eV_per_atom": -0.61, "structure_is_from": "the Materials Project"}], "energy_above_that_mixture_meV_per_atom": 62}, "notes_on_the_results": {"notes": ["No lower state came from starting with parallel spins."]}, "run_times": {"relaxation_and_ground_state": ["The learned potential PET-MAD, first guess at the structure, which DFT may not use (16 atoms): 11 s on 4 vCPUs (AMD EPYC).", "Our DFT code, r²SCAN single point, 2 runs (16 atoms): 14 s (225 k-points, light settings) and 16 s (40 k-points, spin-polarised) on 4 vCPUs (AMD EPYC).", "Our DFT code, r²SCAN single point, 3 runs (16 atoms): from 14 s (300 k-points) to 17 s (225 k-points, spin-polarised, light settings) on 16 vCPUs (AMD EPYC), summing to 45 s.", "Our DFT code, r²SCAN relaxation, 2 runs (16 atoms): 10 s (160 k-points, 5 steps) and 18 s (300 k-points, 6 steps) on 16 vCPUs (AMD EPYC).", "Our DFT code, r²SCAN single point with band energies (16 atoms, 192 k-points, bands at 170 k-points): 18 s on 16 vCPUs (AMD EPYC).", "Our DFT code, r²SCAN single point with density of states (16 atoms, 108 k-points, 864-point k-mesh for the density of states): 17 s on 16 vCPUs (AMD EPYC).", "Our DFT code, r²SCAN+SOC single point with density of states (16 atoms, 108 k-points, 864-point k-mesh for the density of states): 56 s on 16 vCPUs (AMD EPYC).", "Together these used 46 vCPU-minutes."]}}